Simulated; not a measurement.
{"formula": "ZnGaAlTe4", "space_group": "I-4", "property": "relaxed structure and formation energy", "method": {"name": "r²SCAN+rVV10", "program": "dft", "known_error": "On compounds with a large volume per atom in our tests, it missed measured formation enthalpies by 0.06 eV per atom and volumes by 1.7% on average. Its competing phases and elements may have used any of our builds. Put on one zero, their energies agreed within 0.13 meV per atom in nine of ten, but about one magnetic run in fifty ended in another state."}, "notes": ["A learned potential took the relaxation's first steps, and DFT finished it. No distortion of lower symmetry was looked for, except any that an order of spins or orbitals brings, so the crystal may be unstable against one.", "The values with spin–orbit coupling rest on a further run, with no atom moved. All the others leave it out.", "The hull is built from a list of measured and predicted phases of these elements, in the same method. Most of those were relaxed by a learned potential and then loosely by DFT, which in a few left the potential's cell as it was.", "The gap in r²SCAN+rVV10 is typically 20 to 30% too narrow, by our tests.", "With spin–orbit coupling a gap in r²SCAN+rVV10 is usually too narrow, so it needn't be nearer the real one than the gap without."], "values": {"formation_energy_eV_per_atom": -0.498, "energy_above_hull_meV_per_atom": 1, "cohesive_energy_eV_per_atom": 3.14, "band_gap_eV": 1.5, "gap_is_direct": false, "least_direct_gap_eV": 2.06, "density_g_per_cm3": 5.27, "volume_Å3_per_atom": 30.29, "magnetic_order": "none", "formation_energy_with_spin_orbit_eV_per_atom": -0.489, "band_gap_with_spin_orbit_eV": 1.24, "least_direct_gap_with_spin_orbit_eV": 1.78, "dimensions_of_bonding": 3, "is_polar": false, "nearest_neighbours_Å": {"Al–Te": 2.63, "Ga–Te": 2.63, "Zn–Te": 2.65}, "neighbours": {"Zn": "4 Te at 2.65 Å [ZnTe₄ tetrahedron]", "Ga": "4 Te at 2.63 Å [GaTe₄ tetrahedron, angles 106 to 116°]", "Al": "4 Te at 2.63 Å [AlTe₄ tetrahedron]", "Te": "1 Al at 2.63 Å, 1 Ga at 2.63 Å and 1 Zn at 2.65 Å"}, "lowest_mixture_of_other_formulas": [{"formula": "ZnAl2Te4", "space_group": "I-4", "share_of_atoms": 0.5, "formation_energy_eV_per_atom": -0.552, "structure_is_from": "the Materials Project"}, {"formula": "ZnGa2Te4", "space_group": "I-4", "share_of_atoms": 0.5, "formation_energy_eV_per_atom": -0.447, "structure_is_from": "the Materials Project"}], "energy_above_that_mixture_meV_per_atom": 1}, "structure": {"cell": {"a": 5.985, "c": 11.837}, "sites": [["Zn", "2a", 0, 0, 0], ["Ga", "2c", 0, 0.5, 0.25], ["Al", "2b", 0, 0, 0.5], ["Te", "8g", 0.2341, 0.263, 0.6328]], "relaxed_in": "r²SCAN+rVV10", "before_relaxation": {"source": "a calculated one from the Open Quantum Materials Database", "space_group": "I-4", "cell": {"a": 6.053, "c": 12.015}, "sites": [["Zn", "2a", 0, 0, 0], ["Ga", "2c", 0, 0.5, 0.25], ["Al", "2b", 0, 0, 0.5], ["Te", "8g", 0.2314, 0.2635, 0.6328]]}}, "notes_on_the_results": {"notes": ["Through its 4 Te, Zn shares corners with 4 Ga and 4 Al. Through its 4 Te, Ga shares corners with 4 Zn and 4 Al. Through its 4 Te, Al shares corners with 4 Zn and 4 Ga.", "The formation energy is relative to hcp Zn, α-Ga, fcc Al and trigonal Te.", "No moments survive from a start with parallel spins.", "The band gap is indirect, from Γ to the zone-boundary point k = (0, 0, 1). The least direct gap lies at Γ. Here k is in the reciprocal axes of the conventional cell."]}, "run_times": {"relaxation_and_ground_state": ["The learned potential PET-MAD, first guess at the structure, which DFT may not use (7 atoms): 15 s on 4 vCPUs (AMD EPYC).", "r²SCAN+rVV10 single point, 3 runs (7 atoms): from 5 s (32 k-points) to 13 s (4×4×4 k-mesh, spin-polarised) on 4 vCPUs (AMD EPYC), summing to 29 s.", "r²SCAN+rVV10 relaxation (7 atoms, 4×4×4 k-mesh, 5 steps): 14 s on 4 vCPUs (AMD EPYC).", "r²SCAN+rVV10 single point with band energies, 2 runs (7 atoms, 4×4×4 k-mesh): 11 s (bands at 27 k-points) and 17 s (bands at 62 k-points) on 4 vCPUs (AMD EPYC).", "r²SCAN+rVV10+SOC single point with band energies, 2 runs (7 atoms, 32 k-points): 10 s (bands at 9 k-points) and 10 s (with a search for the band edges over many further k-points) on 16 vCPUs (AMD EPYC).", "Together these used 11 vCPU-minutes."]}}